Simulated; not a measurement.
{"formula": "Pd2OCl2", "space_group": "I4_1/amd", "property": "elastic stiffness", "method": {"name": "r²SCAN, from the stresses under strains of about 1% with the atoms relaxed, at 0 K", "program": "dft", "known_error": "In our tests of r²SCAN on semiconductors and insulators without moments, the bulk modulus was typically 6% from the measured one (167 crystals), and the shear modulus 4%, mostly too high (57)."}, "notes": ["The constants are the independent ones, in Voigt's notation, with x along a and y in the plane of a and b.", "The first three moduli are a polycrystal's, as Hill's means of Reuss's and Voigt's bounds, and they give the sound speeds and the Debye temperature. The hydrostatic bulk modulus is a single crystal's, in the limit of zero pressure. The minimum conductivity is Cahill's estimate of what vibrations alone would carry in the same solid fully disordered, at high temperature, and isn't the crystal's.", "An elastically stable crystal can still have unstable vibrations."], "caution": "Some of these results are doubtful; see the notes after them.", "values": {"bulk_modulus_GPa": 54.9, "shear_modulus_GPa": 13.2, "young_modulus_GPa": 36.7, "poisson_ratio": 0.39, "elastically_stable": true, "elastic_constants_GPa": {"C11": 106, "C12": 26.6, "C13": 41.0, "C33": 69.8, "C44": 9.8, "C66": 4.8}, "density_g_per_cm3": 4.97, "hydrostatic_bulk_modulus_GPa": 54.4, "bulk_modulus_bounds_GPa": [54.4, 55.3], "shear_modulus_bounds_GPa": [10.0, 16.4], "universal_anisotropy_index": 3.2, "bulk_over_shear_modulus": 4.16, "young_moduli_along_x_y_z_GPa": [81.3, 81.3, 44.3], "linear_compressibilities_along_x_y_z_per_TPa": [4.92, 4.92, 8.55], "longitudinal_sound_speed_km_per_s": 3.82, "transverse_sound_speed_km_per_s": 1.63, "mean_sound_speed_km_per_s": 1.84, "debye_temperature_K": 202, "minimum_lattice_thermal_conductivity_W_per_m_K": 0.53}, "structure": {"origin_choice": 2, "cell": {"a": 6.368, "c": 9.879}, "sites": [["Pd", "8c", 0, 0, 0], ["O", "4a", 0, 0.75, 0.125], ["Cl", "8e", 0, 0.25, 0.1735]], "relaxed_in": "r²SCAN", "starting_structure": "a calculated one from the Materials Project"}, "ground_state": {"method": "r²SCAN", "program": "dft", "energy_above_hull_meV_per_atom": 26, "magnetic_order": "none"}, "notes_on_the_results": {"notes": ["The crystal is so anisotropic that its polycrystal's shear modulus, and what follows from that, is only a rough guide.", "The remaining notes are on the crystal's structure and ground state.", "In our tests on compounds of Rh, Ir, Pd, Pt or Au with oxygen or a halogen, so narrow a gap in r²SCAN was typically 45 to 65% narrower than HSE06's, which may itself be too wide."]}, "run_times": {"this_property": ["r²SCAN relaxation in a fixed cell for the elastic constants, 4 runs (10 atoms, 5×5×5 k-mesh, 3 steps): 9 to 11 s each on 16 vCPUs (AMD EPYC), summing to 40 s.", "r²SCAN relaxation in a fixed cell for the elastic constants (10 atoms, 5×5×5 k-mesh, 1 step): 10 s on 4 vCPUs (AMD EPYC).", "Together these used 11 vCPU-minutes."]}}